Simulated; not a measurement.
{"formula": "Ni2Pd6Ag", "space_group": "P-6m2", "property": "orbital make-up of the electronic states", "method": {"name": "r²SCAN, with Löwdin's projections of the states", "program": "our DFT code", "known_error": "In our tests on 61 crystals, our DFT code and VASP agreed within 0.05 eV on a centre and 1 point on a share nine times in ten, but another choice of orbitals often changes a share by 10 to 60% of itself, and typically moves a centre by 0.1 eV, or by 0.3 for an early metal's d and 0.7 for a metal's p."}, "notes": ["Our DFT code projects the states on free atoms' orbitals, made orthogonal by Löwdin's method, and our own script averages over energy, so counts and shares are approximate.", "A shell's centre is the mean energy of the middle 80% of its filled states, over all its element's atoms, and its marks are the means around their 10% and 90% points. Its count includes its share of the bonds, so a formally empty shell has one too.", "Energies are from the Fermi level, and states are counted down to −12 eV. A shell may have gaps between its marks, so its centre is a mean and needn't be a level. Weight in a distant band can pull a mark far out, and the centre too.", "Densities of states are of both spins, and are converged to about 5%, except beside narrow peaks and in dips. Those at the Fermi level are averaged over about 0.1 eV, so beside a steep edge they take in its tail.", "The rest of the states lies in shells that aren't named, such as most elements' outer s, or in no orbital, as between the atoms. Most metals' empty p shells aren't projected on, so their neighbours' counts and shares take in part of that weight.", "The remaining notes are on the crystal's structure and ground state.", "r²SCAN can give a metal moments that are too large, or that the real one lacks, and can choose the wrong order."], "values": {"filled_shells": {"Ni 3d": {"electrons_per_atom": 8.6, "centre_eV": -2.51, "lower_mark_eV": -4.5, "upper_mark_eV": -0.8}, "Pd 4d": {"electrons_per_atom": 9.3, "centre_eV": -2.63, "lower_mark_eV": -4.7, "upper_mark_eV": -0.7}, "Ag 4d": {"electrons_per_atom": 9.9, "centre_eV": -4.45, "lower_mark_eV": -5.9, "upper_mark_eV": -2.4}}, "states_at_the_fermi_level_per_eV_per_atom": 0.65, "mean_states_per_eV_per_atom_in_ranges_from_the_fermi_level": {"−1.5 to 0 eV": 1.54, "−0.3 to 0 eV": 0.9, "0 to 0.3 eV": 0.82, "0 to 1.5 eV": 0.5}, "shares_at_the_fermi_level_percent": {"Pd 4d": 67, "Ni 3d": 18, "Ag 4d": 1, "the rest": 15}, "states_at_the_fermi_level_per_eV_per_atom_of_its_element": {"Ni 3d": 0.53, "Pd 4d": 0.65, "Ag 4d": 0.04}}, "structure": {"cell": {"a": 2.75, "c": 20.127}, "sites": [["Ni", "2g", 0, 0, 0.3348], ["Pd", "2g", 0, 0, 0.1178], ["Pd", "2h", "1/3", "2/3", 0.2332], ["Pd", "2h", "1/3", "2/3", 0.4342], ["Ag", "1c", "1/3", "2/3", 0]], "relaxed_in": "r²SCAN", "starting_structure": "a calculated one from the Alexandria database"}, "ground_state": {"method": "r²SCAN", "program": "our DFT code", "energy_above_hull_meV_per_atom": 83, "magnetic_order": "antiferromagnetic"}, "notes_on_the_results": {"notes": ["Within 1.5 eV of the Fermi level the density of states, per eV and atom and averaged over about 0.1 eV, is highest (1.95) at the lower end of that range. Within 1.5 eV of the Fermi level it is lowest (0.27) at +1.25 eV."]}, "run_times": {"this_property": ["Our DFT code, r²SCAN single point with density of states (18 atoms, 648 k-points, 2,187-point k-mesh for the density of states, spin-polarised): 26 min on 16 vCPUs (Intel Xeon)."]}}